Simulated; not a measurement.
{"material": "amorphous Si₆₆Ba₃₄ oxide", "nominal_atomic_percent": {"Ba": 12.78, "O": 62.41, "Si": 24.81}, "how_its_cells_were_made": "The learned potential PET-MAD-S 1.6 cooled 6 melts of about 101 atoms (starting temperature 4000 to 4400 K) at 88 to 96 K/ps, with its pressure corrected to DFT's, to 45% of their starting temperature, and then to 300 K in a few ps. VASP, in r²SCAN+rVV10 without spin, then relaxed each glass's atoms and volume at 0 K. Springs kept the hot anions from pairing. So fast a quench leaves more disorder than a real glass has, and the composition may really crystallise or unmix.", "cell": "Number 3 of 6. One cell's values scatter about the glass's.", "atoms_in_the_cell": {"Ba": 13, "O": 63, "Si": 25}, "structure": {"method": "A learned potential's quench, last relaxed in r²SCAN+rVV10 by our DFT code.", "cubic_cell_side_angstrom": 11.706, "positions_angstrom": {"Ba": [[9.98, 8.82, 11.32], [11.31, 5.44, 1.95], [4.6, 6.06, 3.41], [8.06, 0.92, 2.17], [1.47, 11.34, 10.79], [3.13, 9.11, 5.99], [7.72, 7.58, 6.36], [5.58, 3.71, 6.81], [9.9, 10.72, 7.3], [5.14, 1.45, 10.7], [7.66, 5.44, 10.03], [10.16, 1.94, 9.93], [2.72, 7.02, 10.68]], "O": [[4.96, 8.68, 2.57], [5.47, 1.33, 3.33], [10.97, 11.12, 3.97], [0.14, 5.95, 4.99], [10.42, 3.88, 5.85], [0.7, 2.91, 2.04], [8.31, 3.45, 4.35], [2.5, 3.87, 9.1], [0.15, 0.23, 6.06], [6.73, 5.51, 5.09], [0.87, 8.86, 11.46], [10.42, 1.69, 3.21], [2.72, 6.61, 5.02], [9.76, 1.41, 5.53], [3.76, 7.58, 8.4], [1.8, 4.76, 6.68], [6.73, 11.21, 9.05], [11.7, 4.08, 8.6], [3.29, 3.5, 11.58], [6.1, 6.16, 7.97], [7.5, 10.3, 6.62], [1.8, 4.31, 3.97], [5.59, 8.4, 5.05], [4.87, 10.87, 7.25], [0.17, 0.34, 8.64], [8.15, 2.99, 7.03], [5.05, 3.43, 1.8], [10.14, 2.19, 0.7], [3.64, 11.41, 9.6], [3.81, 10.94, 4.27], [11.61, 6.6, 9.35], [0.83, 1.85, 4.44], [9.61, 10.64, 1.65], [3.02, 2.18, 2.95], [4.68, 3.64, 4.43], [1.43, 7.09, 1.62], [5.76, 7.37, 10.21], [4.8, 9.09, 0.06], [0.15, 9.37, 2.26], [9.25, 10.97, 9.91], [7.63, 5.56, 2.62], [2.47, 11.65, 7.27], [9.31, 5.88, 4.59], [10.07, 4.71, 10.58], [11.24, 8.61, 7.62], [4.64, 11.18, 1.71], [0.19, 0.27, 1.6], [1.11, 2.18, 10.73], [7.29, 9.53, 11.01], [6.13, 8.78, 8.13], [4.26, 5.8, 0.77], [7.4, 0.51, 11.37], [2.64, 9.5, 1.48], [1.35, 2.28, 7.24], [7.47, 8.17, 3.21], [9.15, 7.55, 9.02], [6.93, 7.4, 0.75], [6.39, 10.62, 3.55], [4.52, 1.68, 8.1], [9.43, 7.16, 1.54], [1.01, 4.85, 10.95], [10.18, 6.22, 7.07], [5.81, 4.0, 11.06]], "Si": [[6.35, 10.34, 7.69], [5.32, 7.43, 8.58], [11.21, 1.78, 1.79], [1.61, 2.79, 3.41], [7.94, 7.1, 2.04], [1.24, 8.63, 1.31], [11.01, 10.75, 2.39], [4.22, 9.63, 1.48], [9.09, 2.89, 5.76], [4.55, 2.69, 3.18], [3.89, 0.21, 8.09], [10.47, 5.47, 5.68], [10.56, 7.35, 8.26], [1.97, 3.49, 10.64], [6.13, 9.01, 3.71], [4.95, 11.48, 3.36], [1.43, 3.74, 7.87], [6.21, 8.38, 11.38], [4.66, 4.3, 0.42], [11.15, 0.94, 4.65], [1.69, 5.44, 5.19], [7.71, 11.02, 10.35], [11.44, 5.08, 9.89], [7.92, 5.04, 4.17], [1.03, 0.7, 7.33]]}}, "density": {"method": "The volume that VASP's r²SCAN+rVV10 gave after the learned potential's quench.", "known_error": "It was 4% from the measured density (root mean square) in 45 oxide glasses and dense films.", "g_per_cm3": 3.62}, "thermal_conductivity": {"method": "Calculated by the harmonic theory of Allen and Feldman, in r²SCAN+rVV10 without spin, by our plane-wave PAW DFT code. That relaxed the cell's atoms again at its volume, to 0.003 eV/Å, and found its force constants by perturbation theory, at 500 eV and Γ. They were interpolated to 4×4×4 wavevectors, with the long-ranged forces of the Born charges. A mode's diffusivity sums its couplings to the others by the heat flux, and we gave that sum's delta function a Gaussian's standard deviation of 1.3 meV, which is four spacings of the lower half of the modes. The modes have Bose–Einstein statistics, and the structure is frozen at every temperature. Anharmonicity, the long free paths of sound waves, any electrons' heat and a film's interfaces are left out.", "known_error": "It usually reads low, and it failed its check on films. For about 55 bulk oxide glasses at room temperature, it gave a median 0.8 of the measured value, and 0.65 to 1.1 for eight in ten. About a quarter of those were measured as diffusivities, which we multiplied by our own heat capacities. For 19 oxide and nitride films the median was 0.8 too, but that range was 0.5 to 1.6, and it predicted the changes between one laboratory's films no better than assuming none. In–Zn and In–Ga–Zn oxides read 0.45 to 0.75, and no oxide of Hf or Zr could be checked. Other temperatures are nearly unchecked, and the cold values can be much lower still, as Si₃N₄'s was at 100 K.", "at_300_k_w_per_m_k": 0.472, "along_x_y_and_z_at_300_k_w_per_m_k": [0.485, 0.441, 0.49], "by_temperature_w_per_m_k": {"100 K": 0.283, "150 K": 0.353, "200 K": 0.404, "250 K": 0.442, "300 K": 0.472, "400 K": 0.515, "500 K": 0.543, "600 K": 0.561}}, "dielectric_response": {"method": "Perturbation theory in r²SCAN+rVV10 by our DFT code, on a shifted 2×2×2 mesh, with the ions' part from the harmonic modes at Γ. One soft mode can dominate that part in a cell.", "known_error": "These weren't themselves checked against measurements. In 356 oxide cells both constants were a median 2% above those of a method in VASP, whose static constant erred by about 25% against measured oxides. That one was 1.6 to 1.8 times too high for five of nine films with much La or Zr, and only 0.4 to 0.6 of the four highest measured constants, those of Nb₂O₅, SrTa₂O₆, LaLuO₃ and a bismuth borate.", "electronic_dielectric_constant": 2.59, "static_dielectric_constant": 8.7, "mean_born_charges_e": {"Ba": 2.59, "O": -1.77, "Si": 3.1}}, "run_times": ["r²SCAN+rVV10 relaxation, perturbation theory with a field and Allen–Feldman sums in our DFT code (101 atoms): 704 s on 16 vCPUs (AMD EPYC)."]}